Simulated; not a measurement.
{"material": "amorphous Si₃N₄", "defect": "interstitial Cl", "method": "These results are calculated by density functional theory, in the hybrid HSE06 unless a key names another functional. The film is modelled by 6 periodic cells, with no surface, which were chosen from 32 for a low energy, a wide gap and few dangling bonds. First learned NEP potentials quenched them from the melt at about 20 K/ps and a chosen density, with springs against gas molecules, and the learned PET-MAD-S 1.6 annealed those. r²SCAN then aged each by keeping whichever of over 100 local disturbances lowered it, and r²SCAN+rVV10 relaxed it to zero stress. Plain r²SCAN then relaxed its atoms once more. Each site is a random hollow of a cell. The film only relaxes about the defect, and isn't melted or annealed with it, so an impurity that was there during growth may be bonded otherwise. The search can move the defect by a bond or more, and to another place at each charge. Our plane-wave PAW DFT code relaxed each charge at fixed volume and spin, first in r²SCAN (500 eV) from distorted starts and from the neighbouring charges' structures, and then in HSE06 (450 eV) from the best of those, at Γ. Spin–orbit coupling and zero-point motion are left out. Charged cells have Kumagai and Oba's correction, and vertical levels that of Gake et al., both in our own code, with the film's dielectric constants from perturbation theory in r²SCAN, at Γ in one to three of its cells.", "known_error": "In our tests, mostly on vacancies, H and main-group guests in oxides and nitrides, a site's thermodynamic level in HSE06 moved by 0.05 eV in VASP at the same structures (root mean square), by 0.2 in a cell four times as large, and by 0.2 with 60% more starts, which moved a mean of six sites by 0.1. Most hardly moved, and a few by 1 eV or more. Those starts moved HSE06's vertical levels by 0.4 eV, and formation energies in both HSE06 and r²SCAN by 0.2, apart from two sites in Si₃N₄. Where we compared them, HSE06's gaps of such cells lay from about 1.5 eV under measured ones (SiO₂ and AlN) to about 1 over (Nb₂O₅), so whether a level near an edge is in a real film's gap isn't settled.", "check_against_measurements": "We found no measured level of an identified defect in an amorphous nitride. In HSE06, eleven vertical levels in amorphous oxides were 0.9 eV from measured absorption, photoemission and detrapping energies (root mean square), which misses our bar of 0.6, though an absorption also has the attraction that these leave out. The error in a change was 1.2 eV, against 2.1 for predicting none. HSE06's thermodynamic levels in two silicate glasses failed against redox potentials in melts: under 80% of pairs were in order, and changes were worse than predicting none. A melt compensates each charge and these cells don't, and the errors follow the defect's charge, by about 1 eV for each unit.", "definitions": "A level is the Fermi level at which two relaxed charges are equal in energy, whatever barrier lies between them. A vertical level keeps the atoms of its first charge, and has no attraction between electron and hole. Each method's edges are its own highest filled and lowest empty levels of the same cell with nothing added. They can be tail states, and they and the film's own traps can lie on the miscoordinated atoms that a fast quench leaves. U is the level at which a charge gains an electron less that at which it loses one. It is given only at sites where every carrier is on or beside the defect, so its mean needn't be the difference of the mean levels. A carrier counts as spread if under about half of it lies in a sphere of 15 atoms' volume. So small a cell can't hold a shallow, hydrogen-like state. A state with no unpaired electron is spin-restricted. Each method has its own state of each charge, which is the lowest that it found, except that one with a spread carrier has to be 0.7 eV lower to count, and one with a carrier trapped elsewhere 0.5 eV. Charges that weren't tried can be lower, as the film itself can trap further carriers. A bond is any contact within 0.45 Å of the covalent radii's sum that no third atom bridges at over 80°. Formation energies have the Fermi level at the method's own valence edge, and exchange atoms with Cl₂ molecules. They leave out what the glass itself gained, where undoing the defect shows a gain.", "charges_tried": ["+1", "0", "−1"], "sites": 6, "levels": [{"charges": "+1/0", "above_valence_edge_in_hse06_ev": {"mean": 1.42, "standard_deviation": 0.88, "sites": 6}, "below_conduction_edge_in_hse06_ev": {"mean": 2.79, "standard_deviation": 0.84, "sites": 6}, "above_valence_edge_by_site_in_hse06_ev": [0.68, 2.92, 1.8, 0.62, 0.9, 1.59], "above_valence_edge_where_all_carriers_are_on_or_beside_the_defect_in_hse06_ev": {"mean": 0.95, "standard_deviation": 0.45, "sites": 4}, "above_valence_edge_in_r2scan_ev": {"mean": 0.58, "standard_deviation": 0.89, "sites": 6}, "notes_on_hse06": ["At 1 of the 6 sites the spin changes on the atoms beside the Cl, and hardly on the Cl itself.", "At 1 of the 6 sites a carrier lies mainly on the film's atoms beyond the defect's first neighbours at charge +1, in a trap that the film has anyway or that the defect made.", "At 1 of the 6 sites a carrier lies mainly on the film's atoms beyond the defect's first neighbours at charge 0, in a trap that the film has anyway or that the defect made."]}, {"charges": "0/−1", "above_valence_edge_in_hse06_ev": {"mean": 0.99, "standard_deviation": 0.33, "sites": 6}, "below_conduction_edge_in_hse06_ev": {"mean": 3.22, "standard_deviation": 0.39, "sites": 6}, "above_valence_edge_by_site_in_hse06_ev": [1.11, 1.11, 1.05, 0.79, 0.44, 1.41], "above_valence_edge_where_all_carriers_are_on_or_beside_the_defect_in_hse06_ev": {"mean": 0.97, "standard_deviation": 0.37, "sites": 5}, "above_valence_edge_in_r2scan_ev": {"mean": 0.44, "standard_deviation": 0.33, "sites": 6}, "notes_on_hse06": ["At 2 of the 6 sites the spin changes on the atoms beside the Cl, and hardly on the Cl itself.", "At 1 of the 6 sites a carrier lies mainly on the film's atoms beyond the defect's first neighbours at charge 0, in a trap that the film has anyway or that the defect made."]}, {"charges": "+1/−1", "above_valence_edge_in_hse06_ev": {"mean": 1.2, "standard_deviation": 0.53, "sites": 6}, "below_conduction_edge_in_hse06_ev": {"mean": 3.01, "standard_deviation": 0.52, "sites": 6}, "above_valence_edge_by_site_in_hse06_ev": [0.89, 2.01, 1.43, 0.71, 0.67, 1.5], "above_valence_edge_where_all_carriers_are_on_or_beside_the_defect_in_hse06_ev": {"mean": 1.04, "standard_deviation": 0.4, "sites": 5}, "above_valence_edge_in_r2scan_ev": {"mean": 0.51, "standard_deviation": 0.54, "sites": 6}, "notes_on_hse06": ["At 1 of the 6 sites a carrier lies mainly on the film's atoms beyond the defect's first neighbours at charge +1, in a trap that the film has anyway or that the defect made."]}], "vertical_levels": [{"from_charge": "+1", "to_charge": "0", "above_valence_edge_in_hse06_ev": {"mean": 3.57, "standard_deviation": 0.31, "sites": 2}, "below_conduction_edge_in_hse06_ev": {"mean": 0.56, "standard_deviation": 0.33, "sites": 2}, "above_valence_edge_by_site_in_hse06_ev": [null, null, null, 3.35, 3.78, null], "notes_on_hse06": ["At 4 of the 6 sites there is no value, as a carrier lay away from the defect, the orbital nearest the gap wasn't the defect's, the changed state wasn't found on it, or a calculation failed. The mean leaves such sites out."]}, {"from_charge": "0", "to_charge": "−1", "above_valence_edge_in_hse06_ev": {"mean": 2.45, "standard_deviation": 0.5, "sites": 5}, "below_conduction_edge_in_hse06_ev": {"mean": 1.76, "standard_deviation": 0.51, "sites": 5}, "above_valence_edge_by_site_in_hse06_ev": [2.08, 3.19, null, 2.12, 2.13, 2.74], "notes_on_hse06": ["At 1 of the 6 sites there is no value, as a carrier lay away from the defect, the orbital nearest the gap wasn't the defect's, the changed state wasn't found on it, or a calculation failed. The mean leaves such sites out."]}, {"from_charge": "−1", "to_charge": "0", "above_valence_edge_in_hse06_ev": {"mean": 0.34, "sites": 1}, "below_conduction_edge_in_hse06_ev": {"mean": 3.57, "sites": 1}, "above_valence_edge_by_site_in_hse06_ev": [null, null, null, null, null, 0.34], "notes_on_hse06": ["At 5 of the 6 sites there is no value, as a carrier lay away from the defect, the orbital nearest the gap wasn't the defect's, the changed state wasn't found on it, or a calculation failed. The mean leaves such sites out."]}], "u_by_charge_in_hse06_ev": {"0": {"mean": -0.01, "standard_deviation": 0.39, "sites": 4}}, "states_in_hse06": [{"charge": "+1", "sites_by_where_its_carriers_lie": {"on or beside the defect": 5, "some trapped elsewhere in the film": 1}, "sites_where_it_is_the_lowest_of_the_charges_tried_somewhere_in_the_gap": 6, "sites_by_unpaired_electrons": {"0": 6}, "sites_with_a_new_bond_between_anions": {"Cl–N": 5, "N–N": 1}, "the_guests_spin_and_bonds_are_of": "the 5 of these sites with no carrier elsewhere", "bonds_of_the_added_Cl": {"N": {"mean_number": 1.2, "mean_length_angstrom": 1.78}, "Si": {"mean_number": 0.2, "mean_length_angstrom": 2.13}}, "formation_energy_in_hse06_ev": {"mean": 0.18, "standard_deviation": 0.98, "sites": 6}, "formation_energy_in_r2scan_ev": {"mean": 0.71, "standard_deviation": 0.99, "sites": 6}}, {"charge": "0", "sites_by_where_its_carriers_lie": {"on or beside the defect": 5, "some trapped elsewhere in the film": 1}, "sites_where_it_is_the_lowest_of_the_charges_tried_somewhere_in_the_gap": 2, "sites_by_unpaired_electrons": {"1": 6}, "sites_by_element_with_most_spin": {"N": 6}, "the_guests_spin_and_bonds_are_of": "the 5 of these sites with no carrier elsewhere", "spin_on_the_added_Cl_where_the_state_has_unpaired_electrons": {"mean": 0.24, "standard_deviation": 0.17, "sites": 5}, "bonds_of_the_added_Cl": {"Si": {"mean_number": 1.0, "mean_length_angstrom": 2.2}}, "formation_energy_in_hse06_ev": {"mean": 1.59, "standard_deviation": 0.65, "sites": 6}, "formation_energy_in_r2scan_ev": {"mean": 1.29, "standard_deviation": 0.71, "sites": 6}}, {"charge": "−1", "sites_where_it_is_the_lowest_of_the_charges_tried_somewhere_in_the_gap": 6, "sites_by_unpaired_electrons": {"0": 6}, "bonds_of_the_added_Cl": {"Si": {"mean_number": 1.0, "mean_length_angstrom": 2.16}}, "formation_energy_in_hse06_ev": {"mean": 2.58, "standard_deviation": 0.73, "sites": 6}, "formation_energy_in_r2scan_ev": {"mean": 1.72, "standard_deviation": 0.78, "sites": 6}}], "film": {"cells": 6, "atoms_in_a_cell": {"N": 64, "Si": 48}, "atoms_of_all_its_cells_by_number_of_bonds_in_r2scan": {"N": {"2": 9, "3": 355, "4": 20}, "Si": {"4": 277, "5": 11}}, "density_in_r2scan_rvv10_g_per_cm3": 3.07, "static_dielectric_constant_in_r2scan": 8.51, "electronic_dielectric_constant_in_r2scan": 4.21, "gap_in_hse06_ev": 4.21, "gap_in_r2scan_ev": 3.29, "cells_found_to_trap_one_hole_stably_with_nothing_added_in_hse06": "6 of 6", "level_of_that_hole_above_valence_edge_in_hse06_ev": {"mean": 0.37, "standard_deviation": 0.08, "sites": 6}, "cells_found_to_trap_one_electron_stably_with_nothing_added_in_hse06": "6 of 6", "level_of_that_electron_above_valence_edge_in_hse06_ev": {"mean": 3.05, "standard_deviation": 0.23, "sites": 6}}, "run_times": ["a batch of r²SCAN relaxations in our DFT code, 106 runs (112 to 113 atoms): 8 to 613 s each on 16 vCPUs (AMD EPYC, Intel Xeon).", "a batch of HSE06 relaxations in our DFT code, 31 runs (2 to 113 atoms): 10 to 232 s each on 16 vCPUs (AMD EPYC, Intel Xeon).", "a batch of HSE06 single points in our DFT code, 5 runs (113 atoms): 23 to 80 s each on 16 vCPUs (AMD EPYC)."]}